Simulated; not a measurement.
{"film": "amorphous In–Ga–Zn oxide (In:Ga:Zn = 1:1:2)", "atoms_in_a_cell": {"In": 18, "Ga": 18, "Zn": 36, "O": 90}, "method": "Plane-wave PAW calculations in our DFT code, on periodic amorphous cells of about 72 metal atoms, which a learned potential quenched and r²SCAN relaxed. The other methods are single points there, and the nuclei are at rest. DD-PBE0 has 1/ε∞ of exact exchange, and HISS is a double range-separated hybrid. DD-RSH-CAM has Thomas and Fermi's range here, counting the d shells, which isn't fitted to ε(q) as the published method's is. In the gaps that share is 0.28 and that range 1.28 Å⁻¹, while for ε∞ DD-PBE0's share is 1.11 over r²SCAN's ε∞ of the cell. The structures are from the one k-point (¼, ¼, ¼), and the levels and masses from a 2×2×2 mesh that includes Γ. Permittivities are by perturbation theory, with the field on a shifted 2×2×2 mesh. The middle of the smooth cutoff is at 540 eV, or 510 in the hybrids and 570 in TASK, and the ageing's trials were at 330.", "film's_making": "The film is modelled by 8 cubic, periodic and stoichiometric cells of 162 atoms, with no surface and no hydrogen of their own. A learned potential cooled each from a melt, at 30 K/ps from 1,900 to 700 K, at no pressure. Most compositions were cooled more slowly, but those like this one then tend to crystallise. r²SCAN relaxed the cells to zero pressure, though a cube keeps a shear stress of about 1 GPa, and aged them: it put a vacancy (neutral, and +2) or a proton at each O, or a hydride beside each metal atom, relaxed, undid that and relaxed again, and kept any form that was over 0.04 eV lower with no O–O or metal–metal bond. A wider search can still find lower ones. A sputtered or ALD film isn't made so, and its structure may differ.", "definitions": "The gap is from the highest filled level to the lowest empty one. The former is a localised tail state, so it isn't a Tauc gap. An edge's zero is the electrostatic potential within 0.5 Å of the O nuclei, less the free atom's, as a mean. It depends on the PAW datasets, so only changes between films in one method mean anything. Those aren't band offsets, since the zero moves with O's neighbours, as a core level does. The mass is the mean of three at the conduction band's minimum, with no carriers. The ions' part is harmonic and at fixed strain, and one soft mode can raise it greatly, so a film's is its cells' median. A metal atom is bonded to each O within 2.65 Å for In, 2.4 for Ga and 2.5 for Zn. The number of atoms that a state is spread over is the inverse of the sum of their shares' squares. Bragg strength is the mean of the three largest |⟨exp(ik·r)⟩|², and crystal-like atoms are counted by Steinhardt's q₆, each for the more ordered of the cations and the anions. A cell that passed 0.35 or 25% was dropped.", "known_errors": "In one cell of InGaZnO₄, Γ alone gave gaps within 0.05 eV (1.1%) of this mesh's in r²SCAN, TASK, HSE06, PBE0, DD-RSH-CAM and G₀W₀, and finer meshes raised r²SCAN's ε∞ by 0.4%. G₀W₀'s gap there, at Γ, was 21% wider from HSE06 than from r²SCAN. Before any ageing, eight cells of InGaZnO₄ that were three times as large had mean gaps at Γ 11 ± 4% narrower in r²SCAN and 7 ± 2% in HSE06 than eight of this size (with standard errors). So the gap isn't converged in size, probably since a larger cell holds a deeper tail state. In r²SCAN those cells were 1.3 ± 0.8% denser, and their mean bonds 0.1 to 0.2% longer. For ten cells drawn at random across the films, r²SCAN in VASP (at 600 eV, with its own PAW datasets) gave gaps at Γ 1.2 to 2.7% narrower than our DFT code's, and pressures of 0.8 to 1.1 GPa, which our DFT code's stiffnesses turn into 0.8 to 1.2% more volume. With harder datasets, at 750 eV and Γ alone, one of them had −0.6 GPa.", "lab_check": "Against measured films, r²SCAN's densities of InGaZnO₄, In₂O₃ and Ga₂O₃ were 2.3% off and the peaks of six bond lengths 0.9% (root mean squares), within our bars of 5 and 2%. Ten measured gaps, of eight compositions from In:Ga:Zn 1:0:1 to Ga₂O₃, were compared with the nearest of ours. On average HSE06's were 21% too narrow, which misses our bar of 15%, r²SCAN's 56%, TASK's 25% and those of G₀W₀ on r²SCAN 6%, while HISS's were 8% too wide, DD-PBE0's 9% and DD-RSH-CAM's 34%. A measured gap is an extrapolated onset, which leaves out the tail states that set these. HSE06's changes with composition were off by 18% of the measured changes (0.14 eV), within our bar of 50%. With no bar set, for InGaZnO₄ and Ga₂O₃ the root of DD-PBE0's ε∞ was 3 to 5% under the refractive index at 620 to 980 nm, and that ε∞ with the ions' part was 1 and 10% over the static permittivity. The masses and edges weren't checked.", "cell": 4, "structure_in_r²SCAN": {"cube's_side_Å": 12.7268, "positions_Å": ["In 9.871 10.389 6.967", "In 4.481 2.441 0.422", "In 8.496 11.222 10.776", "In 11.525 0.152 11.579", "In 1.585 8.462 9.663", "In 12.067 3.277 9.255", "In 8.413 8.402 9.130", "In 5.303 9.607 2.097", "In 5.652 5.801 0.934", "In 4.121 0.567 9.505", "In 2.518 9.096 4.725", "In 4.353 3.654 4.118", "In 5.136 6.668 4.228", "In 4.985 0.523 2.623", "In 1.748 3.238 6.341", "In 12.376 3.669 2.804", "In 7.447 11.804 4.117", "In 0.796 9.719 12.509", "Ga 7.288 5.310 8.914", "Ga 11.788 6.256 8.642", "Ga 9.638 5.525 1.103", "Ga 12.666 8.761 6.951", "Ga 9.830 9.738 3.538", "Ga 4.916 10.014 6.072", "Ga 7.101 1.065 8.573", "Ga 12.530 11.406 5.070", "Ga 3.961 5.111 8.734", "Ga 10.575 6.600 3.924", "Ga 1.279 12.133 10.338", "Ga 10.589 2.393 0.722", "Ga 2.175 11.176 2.711", "Ga 9.429 2.450 4.136", "Ga 2.108 4.956 0.861", "Ga 0.724 0.447 7.845", "Ga 10.528 12.601 2.573", "Ga 5.489 11.902 12.286", "Zn 2.606 7.832 1.667", "Zn 0.752 2.540 12.215", "Zn 9.327 0.812 6.298", "Zn 9.894 5.716 10.713", "Zn 10.508 0.377 8.854", "Zn 9.103 2.111 10.663", "Zn 7.463 8.694 5.572", "Zn 6.781 1.907 5.448", "Zn 1.037 5.428 10.604", "Zn 4.959 7.886 8.605", "Zn 6.000 10.794 9.076", "Zn 12.647 8.778 2.923", "Zn 6.390 8.674 11.718", "Zn 0.523 0.274 1.079", "Zn 2.913 3.450 10.707", "Zn 8.095 10.855 1.228", "Zn 7.138 3.668 2.439", "Zn 1.987 1.906 3.045", "Zn 10.709 9.854 0.513", "Zn 7.919 5.122 5.396", "Zn 7.816 0.960 0.875", "Zn 1.577 5.823 4.064", "Zn 5.815 3.219 10.464", "Zn 3.687 9.840 11.416", "Zn 11.880 5.267 5.926", "Zn 2.079 6.523 7.064", "Zn 4.721 2.811 7.060", "Zn 11.534 9.635 10.054", "Zn 3.646 0.154 5.242", "Zn 12.120 1.472 5.314", "Zn 3.695 6.936 11.640", "Zn 12.103 6.996 12.494", "Zn 7.747 7.516 2.879", "Zn 9.596 6.747 7.084", "Zn 7.690 3.958 12.140", "Zn 9.584 3.457 7.429", "O 2.618 3.391 12.716", "O 8.343 0.964 4.640", "O 9.949 6.953 9.123", "O 2.253 0.063 8.882", "O 9.798 10.054 9.234", "O 3.215 5.375 10.428", "O 1.598 8.293 6.378", "O 0.357 2.233 7.583", "O 5.209 9.644 7.836", "O 0.951 0.493 11.787", "O 11.359 4.613 7.668", "O 0.922 10.396 3.937", "O 11.555 12.658 4.140", "O 10.217 6.518 12.423", "O 7.952 1.893 7.179", "O 10.913 4.174 1.303", "O 3.452 10.993 5.607", "O 0.978 6.545 8.863", "O 8.307 4.997 7.391", "O 9.714 0.162 10.606", "O 3.355 2.118 5.526", "O 2.869 0.033 3.288", "O 12.022 5.454 3.935", "O 6.403 1.985 1.733", "O 11.026 8.382 3.946", "O 8.966 9.998 12.468", "O 3.508 5.489 4.601", "O 5.824 7.627 2.341", "O 3.639 8.324 10.104", "O 7.281 12.205 12.377", "O 11.771 10.788 11.709", "O 8.739 8.599 7.006", "O 10.408 12.346 7.176", "O 5.313 1.156 7.968", "O 4.449 0.309 0.545", "O 5.821 3.558 5.628", "O 3.906 6.563 7.674", "O 8.177 9.408 2.715", "O 12.199 8.602 1.040", "O 5.637 4.897 2.857", "O 5.639 0.444 4.629", "O 7.462 12.023 8.948", "O 8.856 2.370 12.666", "O 3.825 2.416 2.530", "O 10.808 10.712 2.323", "O 5.676 4.381 8.938", "O 5.261 10.053 12.716", "O 4.458 8.433 5.117", "O 11.753 10.074 6.058", "O 11.501 2.317 11.774", "O 11.735 5.211 10.214", "O 5.698 3.966 12.348", "O 1.043 3.368 10.406", "O 10.492 2.023 2.724", "O 1.158 5.200 5.981", "O 7.150 6.934 4.801", "O 12.436 12.608 9.335", "O 0.689 2.620 4.425", "O 6.791 7.094 8.935", "O 0.164 9.538 8.599", "O 6.547 10.325 5.330", "O 12.687 8.271 11.037", "O 1.583 7.680 3.305", "O 11.179 0.444 0.908", "O 4.780 11.606 10.549", "O 7.838 4.996 1.033", "O 1.905 10.499 10.790", "O 10.436 2.479 5.718", "O 10.218 2.353 9.014", "O 5.660 7.040 12.030", "O 0.892 5.794 12.500", "O 8.213 3.770 4.016", "O 6.164 11.424 2.407", "O 7.124 9.619 10.290", "O 3.516 6.180 0.909", "O 8.256 4.715 10.429", "O 8.667 12.460 2.251", "O 9.168 10.724 4.953", "O 0.635 2.101 1.571", "O 0.652 12.683 6.106", "O 7.227 1.958 10.170", "O 1.207 11.269 1.198", "O 3.177 3.618 7.951", "O 9.385 6.594 2.555", "O 1.535 4.590 2.539", "O 3.325 9.714 2.680", "O 2.612 8.613 12.662", "O 11.657 7.220 7.009", "O 9.806 5.879 5.402", "O 4.242 2.087 10.864"], "greatest_shear_stress_from_being_held_cubic_GPa": 1.0}, "network_in_r²SCAN": {"percent_of_atoms_by_their_number_of_bonds": {"In": {"4": 11, "5": 39, "6": 50}, "Ga": {"4": 83, "5": 17}, "Zn": {"3": 6, "4": 69, "5": 25}, "O": {"3": 41, "4": 59}}, "bonds'_quartiles_Å": {"In–O": [2.109, 2.156, 2.222], "Ga–O": [1.831, 1.859, 1.892], "Zn–O": [1.946, 2.006, 2.064]}, "percent_of_linked_polyhedra_that_share": {"a corner": 82, "an edge": 18, "a face": 0}, "radius_of_a_cell's_widest_void_to_the_nuclei_Å": 2.6, "Bragg_strength": 0.18, "percent_of_crystal-like_atoms": 1, "mean_Bader_charges_e": {"In": 1.93, "Ga": 1.93, "Zn": 1.31, "O": -1.3}}, "edge_states_in_HSE06": {"highest_filled": {"atoms_that_it_is_spread_over": 15, "percent_on": {"In": 1, "Ga": 1, "Zn": 16, "O": 82}}, "lowest_empty": {"atoms_that_it_is_spread_over": 138, "percent_on": {"In": 19, "Ga": 9, "Zn": 23, "O": 50}}}, "warnings_on_these_values": ["permittivities: soft_polar_mode"], "values": {"gap, in eV": {"r²SCAN": 1.33, "TASK": 2.28, "HSE06": 2.48, "HISS": 3.37, "DD-PBE0": 3.47, "DD-RSH-CAM": 4.3, "G₀W₀ on r²SCAN": 2.98}, "valence edge against a reference at the O atoms, in eV": {"r²SCAN": -10.12, "TASK": -10.62, "HSE06": -10.98, "HISS": -11.98, "DD-PBE0": -11.61, "DD-RSH-CAM": -12.48}, "conduction edge against a reference at the O atoms, in eV": {"r²SCAN": -8.79, "TASK": -8.34, "HSE06": -8.51, "HISS": -8.62, "DD-PBE0": -8.15, "DD-RSH-CAM": -8.18}, "electron's effective mass, in m₀": {"r²SCAN": 0.24, "TASK": 0.299, "HSE06": 0.267}, "optical permittivity ε∞": {"r²SCAN": 4.05, "DD-PBE0": 3.61}, "ions' part of the static permittivity": {"r²SCAN": 8.4}, "density, in g/cm³": {"r²SCAN": 5.73}, "mean In–O bond, in Å": {"r²SCAN": 2.17}, "mean Ga–O bond, in Å": {"r²SCAN": 1.87}, "mean Zn–O bond, in Å": {"r²SCAN": 2.018}, "mean number of bonds of In": {"r²SCAN": 5.39}, "mean number of bonds of Ga": {"r²SCAN": 4.17}, "mean number of bonds of Zn": {"r²SCAN": 4.19}, "mean number of bonds of O": {"r²SCAN": 3.59}}, "ageing_in_r²SCAN": {"trials": 392, "of_which_lowered_the_cell": 3, "lower_forms_taken": 3, "each_cell's_fall_in_energy_eV": [0.62], "like_trials_afterwards_at_random_sites": 24, "falls_of_over_0.04_eV_in_those": []}, "note_on_the_runs": "A run of the ageing, or of its test, holds dozens to hundreds of relaxations, of which only the longest gives the steps and atoms below. A figure in a warning there is one run's.", "run_times": ["anneals by molecular dynamics, and relaxations with a learned potential, and not DFT, 5 runs (162 atoms): 123 to 1,066 s each on one shared H100.", "r²SCAN relaxation of the atoms and the volume, in our DFT code (162 atoms): 12 s on one H200.", "r²SCAN relaxations that age the cell, in our DFT code, 2 runs (161 to 163 atoms): 85 to 1,213 s each on one H200.", "r²SCAN relaxation of the atoms and the volume, in our DFT code (162 atoms): 45 s on 16 vCPUs (AMD EPYC).", "permittivities by perturbation theory, in r²SCAN and then DD-PBE0, in our DFT code (162 atoms): 157 s on one H200.", "single points in r²SCAN, TASK, HSE06, HISS, DD-PBE0, DD-RSH-CAM, with the search for lower states, in our DFT code (162 atoms): 179 s on one H200.", "G₀W₀ on r²SCAN, in our DFT code (162 atoms): 46 s on one H200.", "effective masses by perturbation theory, in r²SCAN, TASK and HSE06, in our DFT code (162 atoms): 20 s on one H200.", "r²SCAN relaxations that test the cell's ageing, in our DFT code (161 atoms): 88 s on one H200."]}